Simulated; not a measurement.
{"formula": "SnNS", "space_group": "P2_1/c", "property": "orbital make-up of the electronic states", "method": {"name": "r²SCAN+rVV10, with Löwdin's projections of the states", "program": "our DFT code", "known_error": "In our tests on 61 crystals, our DFT code and VASP agreed within 0.05 eV on a centre and 1 point on a share nine times in ten, but another choice of orbitals often changes a share by 10 to 60% of itself, and typically moves a centre by 0.1 eV, or by 0.3 for an early metal's d and 0.7 for a metal's p."}, "notes": ["Our DFT code projects the states on free atoms' orbitals, made orthogonal by Löwdin's method, and our own script averages over energy, so counts and shares are approximate.", "A shell's centre is the mean energy of the middle 80% of its filled states, over all its element's atoms, and its marks are the means around their 10% and 90% points. Its count includes its share of the bonds, so a formally empty shell has one too.", "What a shell has below the lowest energy that is counted, as in the 2s bands of N, O and F, is left out, so its count can be short.", "Energies are from the valence-band top, and states are counted down to −12 eV, or −17 for Sn 5s. A shell may have gaps between its marks, so its centre is a mean and needn't be a level. Weight in a distant band can pull a mark far out, and the centre too.", "The shares of the highest filled and the lowest empty state are means over any states that are degenerate with them. Those within 0.3 eV can differ, since a flatter band nearby can outweigh that state.", "The rest of the states lies in shells that aren't named, such as most elements' outer s, or in no orbital, as between the atoms.", "These states are calculated without spin–orbit coupling, which would split Sn 5p.", "The remaining notes are on the crystal's structure and ground state.", "The gap in r²SCAN+rVV10 is typically 20 to 30% too narrow, by our tests."], "values": {"filled_shells": {"Sn 5s": {"electrons_per_atom": 1.8, "centre_eV": -5.4, "lower_mark_eV": -9.1, "upper_mark_eV": -0.7}, "Sn 5p": {"electrons_per_atom": 1.4, "centre_eV": -2.82, "lower_mark_eV": -5.1, "upper_mark_eV": -0.7}, "N 2p": {"electrons_per_atom": 3.0, "centre_eV": -7.23, "lower_mark_eV": -9.0, "upper_mark_eV": -6.0}, "S 3p": {"electrons_per_atom": 4.6, "centre_eV": -2.93, "lower_mark_eV": -6.3, "upper_mark_eV": -0.8}}, "shares_within_0.3_eV_of_the_valence_band_top_percent": {"S 3p": 59, "Sn 5s": 22, "Sn 5p": 15, "N 2p": 1, "the rest": 3}, "shares_within_0.3_eV_of_the_conduction_band_bottom_percent": {"Sn 5p": 71, "S 3p": 5, "N 2p": 3, "Sn 5s": 1, "the rest": 20}, "shares_of_the_highest_filled_state_percent": {"S 3p": 61, "Sn 5s": 26, "Sn 5p": 10, "the rest": 2}, "shares_of_the_lowest_empty_state_percent": {"Sn 5p": 72, "S 3p": 3, "N 2p": 2, "the rest": 23}}, "structure": {"cell": {"a": 9.331, "b": 4.037, "c": 8.149, "beta": 102.59}, "sites": [["Sn", "4e", 0.1607, 0.2479, 0.1648], ["N", "4e", 0.514, 0.0841, 0.0539], ["S", "4e", 0.1194, 0.7498, 0.4046]], "relaxed_in": "r²SCAN+rVV10", "starting_structure": "a calculated one from the Alexandria database"}, "ground_state": {"method": "r²SCAN+rVV10", "program": "our DFT code", "energy_above_hull_meV_per_atom": 65, "magnetic_order": "none"}, "run_times": {"this_property": ["Our DFT code, r²SCAN+rVV10 single point with density of states (12 atoms, 72 k-points, 588-point k-mesh for the density of states): 25 s on 16 vCPUs (AMD EPYC)."]}}